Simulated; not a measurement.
{"formula": "CaGeO3", "space_group": "I4_1/a", "property": "electric field gradients and quadrupole couplings", "method": {"name": "r²SCAN", "program": "dft", "known_error": "In our tests on 74 crystals, 83 quadrupole couplings of various elements lay typically 10% from the measured ones, and within 25% four times in five, though small ones can be far off."}, "notes": ["The gradients are for atoms at rest. Vzz is the tensor's principal value of largest size. A coupling is the size of eQVzz/h, for the isotope's tabulated quadrupole moment Q (Stone, IAEA, INDC(NDS)-0833, 2021). A site's number counts its element's sites in the structure's order.", "The remaining notes are on the crystal's structure and ground state.", "The measured crystal that matches it was made under high pressure, and may be only metastable at normal pressure.", "The gap in r²SCAN is typically 20 to 30% too narrow, by our tests."], "structure": {"origin_choice": 2, "cell": {"a": 12.519, "c": 12.363}, "sites": [["Ca", "8c", 0, 0, 0], ["Ca", "8e", 0, 0.25, 0.373], ["Ca", "16f", 0.1244, 0.0034, 0.2473], ["Ge", "4a", 0, 0.25, 0.125], ["Ge", "4b", 0, 0.25, 0.625], ["Ge", "8d", 0, 0, 0.5], ["Ge", "16f", 0.1266, 0.0148, 0.7429], ["O", "16f", 0.0305, 0.0666, 0.8292], ["O", "16f", 0.0406, 0.1468, 0.5346], ["O", "16f", 0.0423, 0.4569, 0.3606], ["O", "16f", 0.0677, 0.3332, 0.0331], ["O", "16f", 0.1391, 0.4739, 0.5563], ["O", "16f", 0.1717, 0.0384, 0.0503]], "relaxed_in": "r²SCAN", "starting_structure": "a measured one from the Crystallography Open Database"}, "values": {"sites": {"Ca1": {"Vzz_1e21_V_per_m2": 1.54, "asymmetry": 0.41, "isotope": "43Ca", "quadrupole_coupling_size_MHz": 1.52, "highest_NQR_line_MHz": 0.319}, "Ca2": {"Vzz_1e21_V_per_m2": 3.1, "asymmetry": 0.69, "isotope": "43Ca", "quadrupole_coupling_size_MHz": 3.06, "highest_NQR_line_MHz": 0.622}, "Ca3": {"Vzz_1e21_V_per_m2": -2.92, "asymmetry": 0.62, "isotope": "43Ca", "quadrupole_coupling_size_MHz": 2.88, "highest_NQR_line_MHz": 0.593}, "Ge1": {"Vzz_1e21_V_per_m2": -5.05, "asymmetry": 0.0, "isotope": "73Ge", "quadrupole_coupling_size_MHz": 23.9, "highest_NQR_line_MHz": 3.99}, "Ge2": {"Vzz_1e21_V_per_m2": -2.18, "asymmetry": 0.0, "isotope": "73Ge", "quadrupole_coupling_size_MHz": 10.4, "highest_NQR_line_MHz": 1.73}, "Ge3": {"Vzz_1e21_V_per_m2": 6.21, "asymmetry": 0.35, "isotope": "73Ge", "quadrupole_coupling_size_MHz": 29.4, "highest_NQR_line_MHz": 4.86}, "Ge4": {"Vzz_1e21_V_per_m2": -9.36, "asymmetry": 0.35, "isotope": "73Ge", "quadrupole_coupling_size_MHz": 44.4, "highest_NQR_line_MHz": 7.32}, "O1": {"Vzz_1e21_V_per_m2": 9.98, "asymmetry": 0.22, "Vzz_axis": "towards a neighbouring Ge", "isotope": "17O", "quadrupole_coupling_size_MHz": 6.18, "highest_NQR_line_MHz": 1.84}, "O2": {"Vzz_1e21_V_per_m2": 12.8, "asymmetry": 0.25, "Vzz_axis": "towards a neighbouring Ge", "isotope": "17O", "quadrupole_coupling_size_MHz": 7.9, "highest_NQR_line_MHz": 2.34}, "O3": {"Vzz_1e21_V_per_m2": 11.9, "asymmetry": 0.54, "Vzz_axis": "at 16° to its shortest bond (to Ge)", "isotope": "17O", "quadrupole_coupling_size_MHz": 7.37, "highest_NQR_line_MHz": 2.1}, "O4": {"Vzz_1e21_V_per_m2": 9.03, "asymmetry": 0.2, "Vzz_axis": "towards a neighbouring Ge", "isotope": "17O", "quadrupole_coupling_size_MHz": 5.59, "highest_NQR_line_MHz": 1.66}, "O5": {"Vzz_1e21_V_per_m2": 11.0, "asymmetry": 0.54, "Vzz_axis": "at right angles to c", "isotope": "17O", "quadrupole_coupling_size_MHz": 6.83, "highest_NQR_line_MHz": 1.95}, "O6": {"Vzz_1e21_V_per_m2": 10.1, "asymmetry": 0.13, "Vzz_axis": "towards a neighbouring Ge", "isotope": "17O", "quadrupole_coupling_size_MHz": 6.23, "highest_NQR_line_MHz": 1.86}}}, "ground_state": {"method": "r²SCAN", "program": "dft", "energy_above_hull_meV_per_atom": 0, "magnetic_order": "none"}, "notes_on_the_results": {"notes": ["By Löwdin's projections, O2's p orbital along the axis of Vzz holds 1.48 electrons, and the two across it 1.79 each on average; O3's p orbital along the axis of Vzz holds 1.49 electrons, and the two across it 1.78 each on average; O5's p orbital along the axis of Vzz holds 1.51 electrons, and the two across it 1.77 each on average. These counts move charge from anions to cations, so they compare only between sites with like neighbours, and to about 0.03 electron. In our tests such counts followed large changes of a gradient, but not always those of about 10%."]}, "run_times": {"this_property": ["r²SCAN single point with electric field gradients (80 atoms, 45 k-points): 35 s on 16 vCPUs (AMD EPYC).", "r²SCAN single point (80 atoms, 45 k-points): 60 s on 16 vCPUs (AMD EPYC).", "Together these used 25 vCPU-minutes."]}}